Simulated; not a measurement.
{"formula": "Ag2MnSnTe4", "space_group": "Pmn2_1", "property": "relaxed structure and formation energy", "method": {"name": "r²SCAN+rVV10", "program": "dft"}, "notes": ["The values with spin–orbit coupling rest on a further run, with no atom moved and the spins started along c. All the others leave it out.", "The hull is built from a list of measured and predicted phases of these elements, in the same method. Most of those were relaxed by a learned potential and then loosely by DFT, which in a few left the potential's cell as it was.", "In our tests the cohesive energies of 22 transition metals missed by 0.4 eV per atom on average, and a compound carries its elements' errors in proportion.", "A label such as Te1 counts that element's sites, in the structure's order.", "Its gap is called direct or indirect in the zone of the magnetic cell, which is twice as large as the crystal's primitive cell and folds its bands.", "Without a U, the gap in r²SCAN+rVV10 of a compound with moments on an open d shell can be several times too narrow.", "With spin–orbit coupling a gap in r²SCAN+rVV10 is usually too narrow, so it needn't be nearer the real one than the gap without.", "r²SCAN+rVV10 can choose the wrong magnetic order, or give one to a crystal that really has none."], "caution": "Some of these results are doubtful; see the notes after them.", "values": {"formation_energy_eV_per_atom": -0.225, "energy_above_hull_meV_per_atom": 42, "cohesive_energy_eV_per_atom": 3.14, "band_gap_eV": 0.51, "gap_is_direct": true, "least_direct_gap_eV": 0.51, "density_g_per_cm3": 5.78, "volume_Å3_per_atom": 32.34, "magnetic_order": "antiferromagnetic", "kind_of_order_is_decided_in_this_method": true, "net_moment_μB_per_formula_unit": 0.0, "formation_energy_with_spin_orbit_eV_per_atom": -0.219, "band_gap_with_spin_orbit_eV": 0.4, "dimensions_of_bonding": 3, "is_polar": true, "nearest_neighbours_Å": {"Mn–Te": 2.7, "Ag–Te": 2.75, "Sn–Te": 2.76}, "neighbours": {"Ag": "4 Te at 2.75 to 2.80 Å [AgTe₄ tetrahedron, angles 106 to 115°]", "Mn": "4 Te (1 at 2.70, 1 at 2.73 and 2 at 2.74 Å) [MnTe₄ tetrahedron, angles 106 to 113°]", "Sn": "4 Te (1 at 2.76, 1 at 2.78 and 2 at 2.79 Å) [SnTe₄ tetrahedron]", "Te1": "1 Mn at 2.70 Å, 2 Ag at 2.76 Å and 1 Sn at 2.78 Å", "Te2": "1 Mn at 2.73 Å, 1 Sn at 2.76 Å and 2 Ag at 2.77 Å", "Te3": "1 Mn at 2.74 Å, 2 Ag at 2.75 and 2.80 Å and 1 Sn at 2.79 Å"}, "lowest_mixture_of_other_formulas": [{"formula": "AgSnTe2", "space_group": "R-3m", "share_of_atoms": 0.5, "formation_energy_eV_per_atom": -0.208, "structure_is_by_analogy": true}, {"formula": "Ag2Te", "space_group": "P2_1/c", "share_of_atoms": 0.188, "formation_energy_eV_per_atom": -0.081, "structure_is_from": "the Materials Project"}, {"formula": "MnTe2", "space_group": "P-3m1", "share_of_atoms": 0.188, "formation_energy_eV_per_atom": -0.41, "structure_is_by_analogy": true}, {"formula": "MnTe", "space_group": "P4/nmm", "share_of_atoms": 0.125, "formation_energy_eV_per_atom": -0.568, "structure_is_from": "our own calculations"}], "energy_above_that_mixture_meV_per_atom": 42}, "structure": {"cell": {"a": 8.891, "b": 7.829, "c": 7.433}, "sites": [["Ag", "4b", 0.2525, 0.1755, 0], ["Mn", "2a", 0, 0.6579, 0.0173], ["Sn", "2a", 0, 0.3374, 0.5131], ["Te", "2a", 0, 0.3332, 0.1393], ["Te", "2a", 0, 0.665, 0.6508], ["Te", "4b", 0.2535, 0.1602, 0.63]], "relaxed_in": "r²SCAN+rVV10", "before_relaxation": {"source": "a guess, made by putting other elements into a known structure and scaling its cell", "space_group": "Pmn2_1", "cell": {"a": 9.05, "b": 7.962, "c": 7.596}, "sites": [["Ag", "4b", 0.2494, 0.1759, 0], ["Mn", "2a", 0, 0.6488, 0.012], ["Sn", "2a", 0, 0.3356, 0.5158], ["Te", "2a", 0, 0.333, 0.168], ["Te", "2a", 0, 0.6415, 0.6412], ["Te", "4b", 0.2393, 0.1726, 0.6215]]}}, "notes_on_the_results": {"notes": ["DFT reaches this structure both by itself and after a learned potential has taken the relaxation's first steps. No distortion of lower symmetry was looked for, except any that an order of spins or orbitals brings, so the crystal may be unstable against one.", "Through its 4 Te, Ag shares corners with 4 Ag (Ag–Te–Ag 105 to 113°), 4 Mn and 4 Sn. Through its 4 Te, Mn shares corners with 8 Ag and 4 Sn. Through its 4 Te, Sn shares corners with 8 Ag and 4 Mn.", "The formation energy is relative to fcc Ag, antiferromagnetic δ-Mn (lower in r²SCAN+rVV10 than its usual form), grey Sn and trigonal Te.", "The MnTe₂ in the mixture lies 5 meV per atom below a measured form, which is in space group Pa-3 (COD 1011352).", "The MnTe in the mixture lies 12 meV per atom below its usual form, which is in space group P6_3/mmc (COD 1537607).", "Another structure of this formula, one from the Materials Project in space group I-42m, lies 4 meV per atom above the crystal, which counts as a tie, and has nearly the same volume.", "Spin–orbit coupling changes the gap by at most a third, and on average narrows the direct gaps by under a third of the least one, so the bands are taken not to be inverted by it. Its band edges weren't searched for again with spin–orbit coupling, so its gap with that may be too wide."], "on_the_method": {"known_error": "On compounds with a large volume per atom in our tests, it missed measured formation enthalpies by 0.06 eV per atom and volumes by 1.7% on average. Its competing phases and elements may have used any of our builds. Put on one zero, their energies agreed within 0.13 meV per atom in nine of ten, but about one magnetic run in fifty ended in another state."}}, "run_times": {"relaxation_and_ground_state": ["The learned potential PET-OMat, first guess at the structure, which DFT may not use (16 atoms): 11 s on 4 vCPUs (AMD EPYC).", "r²SCAN+rVV10 single point, 3 runs (16 atoms, spin-polarised): from 24 s (3×3×3 k-mesh) to 34 s (32 k-points, light settings) on 4 vCPUs (AMD EPYC), summing to 84 s.", "r²SCAN+rVV10 single point, 14 runs (spin-polarised): from 12 s (16 atoms, 36 k-points, light settings) to 55 s (32 atoms, 48 k-points) on 16 vCPUs (AMD EPYC), summing to 6.2 min.", "r²SCAN+rVV10 relaxation, 2 runs (16 atoms, spin-polarised, 5 steps): 22 s (3×3×3 k-mesh) and 50 s (96 k-points) on 16 vCPUs (AMD EPYC).", "r²SCAN+rVV10 single point with band energies, 3 runs (32 atoms, spin-polarised): from 49 s (16 k-points, bands at 13 k-points) to 4.0 min (48 k-points, bands at 72 k-points) on 16 vCPUs (AMD EPYC), summing to 6.0 min.", "r²SCAN+rVV10+SOC single point with band energies (32 atoms, 16 k-points, bands at 13 k-points): 3.5 min on 16 vCPUs (AMD EPYC).", "Together these used 4.6 vCPU-hours."]}}